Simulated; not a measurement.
{"formula": "PbS", "space_group": "Fm-3m", "property": "a dopant's or impurity's charge states, levels and formation energy", "of": {"defect": "F on S's site"}, "series": ["Guests on S's site in PbS (Fm-3m)", "F on S's site in different crystals"], "results": {"r²SCAN+rVV10": {"method": {"name": "r²SCAN+rVV10 supercell at one k-point, searched from several starting structures in PBEsol, corrected for its size, and set against HSE06's band edges, with the energies of the states that are stable or nearly so from a larger supercell of 128 atoms at four k-points", "program": "VASP 6.6.1 for the supercells and the alignment of the band edges, and our DFT code for the host's permittivities, gap in HSE06 and competing phases, with our own scripts for the search, the relaxations and the size correction", "known_error": "As it's run here, 16 levels of single donors were 0.12 eV from measured ones on average, or 39% of their mean depth. It gave no value for 4 more, which may be the harder ones. For impurities of all sorts it missed our pass mark in Ge, since it lacked over a fifth of the levels and it often mistook the change from one guest to another: 29 levels were 24% of the gap off on average, and mostly too high. The tests of the method as it's run here weren't blind: the calculation, and our rules for which values count, were refined after results on those cases had been seen, though nothing was fitted to them. With earlier builds and no larger supercell, a blind test missed our pass mark on 20 donors, whose depths were 0.15 eV from measured ones on average (75% of the mean depth). Formation energies were checked only for 8 interstitial 3d metals in Si, and were 0.43 eV (16%) from measured ones on average, and mostly too low.", "formation_energies": "They are VASP's, all raised by 0.08 eV, which is our DFT code's difference from it on single points at a charge of +1, each with its own elements. That is because VASP's PAW files here are lighter."}, "values": {"host_band_gap_in_HSE06_eV": 0.8, "stable_charges": [1, 0], "further_charges_may_be_stable": true, "transition_levels": [{"charges": "+1/0", "rests_on": "a hydrogen-like model with r²SCAN's band mass", "above_valence_band_eV": 0.8, "below_conduction_band_eV": 0.0, "kind": "shallow donor"}], "formation_energy_with_fermi_level_at_valence_band_top_eV": {"+1": 0.1, "0": 0.91}, "formation_energy_with_fermi_level_in_mid_gap_eV": 0.51, "growth_for_these_energies": {"favours_the_defect": "most", "chemical_potentials_from_elements_at_0_K_eV": {"F": -3.89, "S": -1.34}, "in_equilibrium_with": ["elemental Pb", "solid PbF₂ from the Materials Project"]}}, "bader_charges": {"method": "Bader's partition of r²SCAN+rVV10's density in our DFT code, on VASP's structures and spins, in units of e. They are usually much smaller than formal charges.", "by_the_cell's_charge": {"+1": {"guest": -0.82, "atom_that_it_replaces": -1.06, "nearest_neighbours": [{"element": "Pb", "count": 3, "mean_charge": 1.15, "in_the_perfect_crystal": 1.06}]}}}, "second_code": {"method": "Our DFT code repeated the stable states in r²SCAN+rVV10 as single points on VASP's structures and spins, with its own PAW files and its own energies of the elements. It then searched each for a lower electronic state, with the spin free and the atoms held. The structures, the band edges, any change in a larger supercell and any hydrogen-like estimate are taken from the first calculation, so those aren't checked.", "formation_energy_from_the_elements_in_mid_gap": {"VASP_eV": -2.13, "dft_eV": -2.05, "difference_as_percent": 3.6}, "search_by_charge": {"+1": "It found no state more than 0.05 eV lower."}}}, "HSE06": {"method": {"name": "HSE06 supercell at one k-point, with the atoms relaxed from where r²SCAN+rVV10 left them after a search in PBEsol, and corrected for its size, with r²SCAN+rVV10's changes of energy in a larger supercell of 128 atoms at four k-points", "program": "Our DFT code, after the semilocal runs in VASP 6.6.1, with our own scripts for the search, the relaxations and the size correction", "known_error": "As it's run here, 19 levels of single donors were 0.10 eV from measured ones on average, or 32% of their mean depth. It gave no value for 1 more, which may be the harder ones. For impurities of all sorts it missed our pass mark in Ge, since it lacked over a fifth of the levels and it often mistook the change from one guest to another: 30 levels were 24% of the gap off on average, and mostly too high. The tests of the method as it's run here weren't blind: the calculation, and our rules for which values count, were refined after results on those cases had been seen, though nothing was fitted to them. With an earlier build of VASP, no larger supercell and the atoms held, a blind test missed our pass mark on 20 donors, whose depths were 0.13 eV from measured ones on average (59% of the mean depth)."}, "values": {"host_band_gap_eV": 0.8, "stable_charges": [1, 0], "further_charges_may_be_stable": true, "transition_levels": [{"charges": "+1/0", "rests_on": "a hydrogen-like model with r²SCAN's band mass", "above_valence_band_eV": 0.8, "below_conduction_band_eV": 0.0, "kind": "shallow donor"}]}}, "DD-RSH-CAM": {"method": {"name": "DD-RSH-CAM supercell at one k-point, with the atoms relaxed from where r²SCAN+rVV10 left them after a search in PBEsol, and corrected for its size, with r²SCAN+rVV10's changes of energy in a larger supercell of 128 atoms at four k-points", "program": "Our DFT code, after the semilocal runs in VASP 6.6.1, with our own scripts for the search, the relaxations and the size correction", "known_error": "As it's run here, 20 levels of single donors were 0.15 eV from measured ones on average, or 50% of their mean depth, and mostly too deep. For impurities of all sorts it missed our pass mark in Ge, since it lacked over a fifth of the levels and it often mistook the change from one guest to another: 30 levels were 23% of the gap off on average, and mostly too high. The tests of the method as it's run here weren't blind: the calculation, and our rules for which values count, were refined after results on those cases had been seen, though nothing was fitted to them. With an earlier build of VASP, no larger supercell and the atoms held, a blind test missed our pass mark on 17 donors, whose depths were 0.19 eV from measured ones on average (79% of the mean depth)."}, "values": {"host_band_gap_eV": 0.59, "stable_charges": [1, 0], "further_charges_may_be_stable": true, "transition_levels": [{"charges": "+1/0", "rests_on": "a hydrogen-like model with r²SCAN's band mass", "above_valence_band_eV": 0.59, "below_conduction_band_eV": 0.0, "kind": "shallow donor"}]}}}, "agreement": "The functionals r²SCAN+rVV10, HSE06 and DD-RSH-CAM agree that this defect can turn positive (a donor level), and that it is stable at a charge of +1 and 0. A level counts here however deep it is, and needn't dope the crystal. Further charges may be stable in each. The one level that can be compared is (+1/0): r²SCAN+rVV10, HSE06 and DD-RSH-CAM make it shallow by the same hydrogen-like model, and differ by under 1% of the gap. These results aren't independent: the hybrids start from r²SCAN+rVV10's structures and spins, or from each other's, and try no other charge, and r²SCAN+rVV10 takes HSE06's band edges.", "formation_energy_from_the_elements_in_mid_gap": {"about": "The guest comes from its element at 0 K, and any atom that it replaces returns to its own, so no compound limits their chemical potentials. The Fermi level is in the middle of HSE06's gap, and each method has its own lowest charge there. The elements have r²SCAN's structures and magnetic orders in each method, but for weak moments and moves worth under 0.05 eV, and any change that r²SCAN found in a larger supercell is added in each. Unless it's noted otherwise, the r²SCAN and rev-vdW-DF2 values are VASP's, shifted by our DFT code's difference from it on single points in r²SCAN. The HSE06 value comes from the same code and supercells as its levels, with no dispersion forces. The rev-vdW-DF2 value comes from single points in VASP on r²SCAN's structures and spins, at each charge within 0.5 eV of the lowest in r²SCAN. HSE06's and rev-vdW-DF2's formation energies haven't been checked against measurements.", "r²SCAN+rVV10": {"program": "VASP, shifted towards our DFT code", "charge": 1, "energy_eV": -2.05}, "HSE06": {"program": "our DFT code", "charge": 1, "energy_eV": -2.09, "by_charge_with_fermi_level_at_valence_band_top_eV": {"+1": -2.49}}, "rev-vdW-DF2": {"program": "VASP, shifted towards our DFT code", "charge": 1, "energy_eV": -1.93}, "agreement": {"on_the_sign": "they agree", "spread_eV": 0.16, "spread_as_percent_of_the_mean_size": 8}}, "explaining_quantities": {"about": "These are for the first supercell, and the charges that came out stable, except those whose energy is only an estimate. Each functional relaxes from the last one's structure, and stops once it's predicted to gain under 8 meV more (16 in r²SCAN, after its first step), so distances may be a few hundredths of an Å off its own minimum, or still the last one's. One k-point can split bonds that should be equal, by as much as 6% for a soft centre in a narrow gap, and so a splitting of that size doesn't show a real distortion. A guest's move off its site may be false too. Orbitals are Kohn–Sham ones at the supercell's one k-point, which misses the band edges, and count from that functional's own valence-band top with no correction for the cell's charge, so they aren't transition levels. The nearest atoms needn't all be bonded.", "host_band_edges_on_r²SCAN+rVV10's_structure_with_the_mean_potentials_aligned": {"r²SCAN+rVV10": {"valence_band_top_eV": 0.0, "conduction_band_bottom_eV": 0.6}, "HSE06": {"valence_band_top_eV": -0.15, "conduction_band_bottom_eV": 0.66}}, "host_static_permittivity_in_r²SCAN_principal_values": [217.1, 217.1, 217.1], "r²SCAN+rVV10": {"moments_and_shares": "within VASP's atomic spheres", "nearest_atoms_of_the_replaced_atom_Å": {"Pb": [2.97, 2.97, 2.97, 2.97, 2.97, 2.97]}, "by_charge": {"+1": {"nearest_atoms_Å": {"Pb": [2.56, 2.57, 2.61, 3.46, 3.48, 3.49]}, "guest_off_its_site_Å": 0.69, "largest_move_of_a_host_atom_Å": 0.19, "the_cell's_moment_μB": 0, "highest_filled_orbital": {"eV": -0.39, "percent_on_the_guest": 0}, "lowest_empty_orbital": {"eV": 0.7, "percent_on_the_guest": 2}}}}, "HSE06": {"moments_and_shares": "Hirshfeld's and Voronoi's, in our DFT code", "nearest_atoms_of_the_replaced_atom_Å": {"Pb": [2.97, 2.97, 2.97, 2.97, 2.97, 2.97]}, "by_charge": {"+1": {"nearest_atoms_Å": {"Pb": [2.57, 2.59, 2.64, 3.54, 3.57, 3.57]}, "guest_off_its_site_Å": 0.72, "largest_move_of_a_host_atom_Å": 0.19, "the_cell's_moment_μB": 0, "highest_filled_orbital": {"eV": -0.45, "percent_on_the_guest": 0}, "lowest_empty_orbital": {"eV": 1.02, "percent_on_the_guest": 4}}}}, "DD-RSH-CAM": {"moments_and_shares": "Hirshfeld's and Voronoi's, in our DFT code", "nearest_atoms_of_the_replaced_atom_Å": {"Pb": [2.97, 2.97, 2.97, 2.97, 2.97, 2.97]}, "by_charge": {"+1": {"nearest_atoms_Å": {"Pb": [2.54, 2.56, 2.61, 3.55, 3.58, 3.59]}, "guest_off_its_site_Å": 0.75, "largest_move_of_a_host_atom_Å": 0.19, "the_cell's_moment_μB": 0, "highest_filled_orbital": {"eV": -0.48, "percent_on_the_guest": 0}, "lowest_empty_orbital": {"eV": 0.82, "percent_on_the_guest": 4}}}}}, "structure": {"host": {"relaxed_in": "r²SCAN+rVV10", "relaxed_by": "our DFT code", "cell": {"a": 5.942}, "sites": [["Pb", "4a", 0, 0, 0], ["S", "4b", 0.5, 0.5, 0.5]], "starting_structure": "a measured one from the Crystallography Open Database"}, "defect_in_r²SCAN+rVV10": {"supercell_vectors_Å": [[8.913, 0.0, -8.913], [0.0, 8.913, -8.913], [8.913, 8.913, 0.0]], "the_16_nearest_atoms_from_the_guest_by_charge_Å": {"+1": [["Pb", 2.5, -0.37, -0.37], ["Pb", -0.39, -0.37, 2.52], ["Pb", -0.38, 2.55, -0.37], ["Pb", -0.42, -3.41, -0.4], ["Pb", -0.43, -0.41, -3.43], ["Pb", -3.44, -0.41, -0.42], ["S", 2.56, 2.57, -0.37], ["S", -0.38, 2.57, 2.57], ["S", 2.59, -0.39, 2.6], ["S", 2.58, -0.39, -3.34], ["S", -0.4, 2.56, -3.35], ["S", -3.36, 2.57, -0.39], ["S", 2.56, -3.37, -0.37], ["S", -3.35, -0.39, 2.59], ["S", -0.38, -3.37, 2.57], ["Pb", 2.6, 2.6, 2.61]]}}}, "notes": {"on all the methods": ["Charges from +1 to −1 were calculated, in a supercell of 54 atoms whose images lie 12.6 Å apart. There, at one mean-value k-point, away from Γ, VASP relaxed 14 defect structures with PBEsol, and then, with r²SCAN+rVV10, the best at each charge that the defect held. A relaxation stops, often at its first step in the second functional, once it is predicted to gain under 4 meV more in the first or 8 meV in the second (16 after its first step), and that gain is counted. One that runs out of steps may have up to 50 meV left. The size correction (after Kumagai and Oba) uses a static permittivity of over 200. Of the structures in PBEsol, 4 began from random distortions, at a charge of +1. Where PBEsol left other forms near the best there, the lowest few were relaxed in r²SCAN+rVV10 too. That stage found no clearly lower state that is counted.", "At a charge of −1 the extra electrons spread widely from each of the search's usual starting structures that settled in PBEsol, whose conduction band lies too low. So three distorted starting structures were relaxed again at a k-point where that band lies 1.00 eV higher. None gave a settled structure with those electrons localised in the gap. A DX centre isn't ruled out.", "Only the nearest neighbours are listed, so longer bonds may be left out.", "Every value leaves out spin–orbit coupling, which in r²SCAN+rVV10 narrows the host's gap by 0.48 eV (82%).", "The host was relaxed with its symmetry kept. On a coarser k-mesh that both codes took, VASP's gap with the supercell's PAW files differs from our DFT code's in HSE06 by +0.011 eV (+1.4%), and in DD-RSH-CAM by +0.051 eV (+8.7%). The conduction-band bottom is set by our DFT code's gap, so depths below it from VASP's cells would change by as much against VASP's own.", "DD-RSH-CAM's share of exact exchange comes from the electronic permittivity in r²SCAN, and wasn't made self-consistent. Fitted to the screening in the random-phase approximation on r²SCAN's bands, its inverse range is 1.22 Å⁻¹.", "Spin–orbit coupling closes the host's gap in r²SCAN, or nearly does, and may invert its bands, so that gap's change may understate how far the edges move.", "The search can still miss a lower structure. In 91 settled defects of a random sample, twelve further random starting structures at each charge that they held lowered the least energy at some Fermi level by over 0.1 eV in 11, in r²SCAN's first supercell. The median of those falls was 0.4 eV (17% of the gap), and the largest 1.9 eV. Counting unstable charges too, 27 of 424 states fell by over 0.1 eV. This record's values include no such further random structures.", "To scale any error here, 0.1 eV is 12% of this crystal's gap in HSE06. The tests and other runs of ours that the methods' notes cite mostly used earlier builds of the programs."], "on r²SCAN+rVV10": ["Aligned by the mean electrostatic potential, HSE06's valence-band top lies 0.15 eV below r²SCAN+rVV10's, and its conduction-band bottom 0.06 eV above r²SCAN+rVV10's, whose gap is 0.60 eV with the supercell's settings. Unless it is said below, a deep level stays put while those edges move, so its depth changes by that edge's shift.", "With r²SCAN+rVV10, VASP also relaxed the states that are stable or nearly so in a larger supercell, of 128 atoms whose images lie 16.8 Å apart, and corrected them likewise. That changed their energies by −0.04 eV at +1. In that cell they and the perfect crystal were last relaxed with four k-points in place of one, which by itself changed their energies by up to 0.01 eV. The results include those changes, while the structures are the first cell's. Any other charge takes the change of the nearest one that was repeated. Counting from the valence-band top, the first cell alone gave (+1/0) shallow, under 0.01 eV from the conduction-band bottom by a hydrogen-like model.", "The level (+1/0) is shallow: no deeper state of its electron was found by a search that began in PBEsol, and a hydrogen-like model with a calculated band mass of 0.19 free-electron masses binds it by under 0.01 eV.", "At a charge of +1, it has 3 Pb at 2.56 to 2.61 Å, where S had 6 Pb at 2.97 Å (of which 3 Pb are now 3.46 to 3.49 Å away), and lies 0.7 Å off the site.", "F₂ is taken as no richer than at 1000 K and 1 bar, and all else is at 0 K.", "The chemical potentials rest on energies at 0 K in r²SCAN+rVV10, by our DFT code, of the elements, the host and any competing phases, each relaxed within its symmetry and searched for lower magnetic states in small cells. Those phases were picked from lists of known and predicted crystals by earlier calculations and learned potentials' estimates, so one may have been missed. Unmeasured cells that seem to be only the host with a little of the guest weren't counted."], "on HSE06": ["Our DFT code then relaxed the perfect cell and two of the defect's structures in HSE06, on the same lattice but without dispersion forces. The perfect cell's atoms hardly moved. The valence-band top is the perfect cell's highest level, moved by HSE06's step from its k-point to the true top, and the gap of 0.8 eV is HSE06's by our DFT code.", "At each structure's end our DFT code searched for a lower electronic state, with the net spin free. The atoms were held in that search, so it can miss a state that is lower only once they have moved. For the states that count it found none more than 0.03 eV lower.", "With r²SCAN+rVV10, VASP also relaxed the states that are stable or nearly so in a larger supercell, of 128 atoms whose images lie 16.8 Å apart, and corrected them likewise. That changed their energies by −0.04 eV at +1. In that cell they and the perfect crystal were last relaxed with four k-points in place of one, which by itself changed their energies by up to 0.01 eV. HSE06 wasn't run in that cell, and its energies at those charges are given the same changes. Any other charge takes the change of the nearest one that was repeated.", "As the Fermi level rises through the gap, the defect's charge goes from +1 to 0. (+1/0) is shallow: no deeper state of its electron was found, and a hydrogen-like model with a calculated band mass of 0.19 free-electron masses binds it by under 0.01 eV. No negative state was found to be stable in the gap.", "Counting from the valence-band top, the study from r²SCAN+rVV10's energies, in the same gap, has (+1/0) shallow, under 0.01 eV from the conduction-band bottom by a hydrogen-like model.", "At a charge of +1, it has 3 Pb at 2.57 to 2.64 Å, where S had 6 Pb at 2.97 Å (of which 3 Pb are now 3.54 to 3.57 Å away), and lies 0.7 Å off the site.", "In HSE06 some of the charge is in a band at a charge of 0, so that state is left out.", "The defect's own relaxation in HSE06 gained 0.03 eV at +1.", "These further numbers aren't settled. A state at a charge of 0 isn't counted, since some of the charge is in a band. If it is counted, then by HSE06's own states, at +1 and 0, (+1/0) lies 0.06 eV inside the conduction band. The energy of so spread an electron depends on the cell. At its one k-point, the perfect crystal's lowest empty level lies 0.35 eV above the conduction-band bottom, and the electron gains up to 0.09 eV by exchange with itself.", "A shallow level's depth isn't the hybrid's own, since the model takes the mass and permittivity that the study in r²SCAN used."], "on DD-RSH-CAM": ["Our DFT code then relaxed the perfect cell and two of the defect's structures in DD-RSH-CAM, on the same lattice but without dispersion forces. The perfect cell's atoms hardly moved. The valence-band top is the perfect cell's highest level, moved by DD-RSH-CAM's step from its k-point to the true top, and the gap of 0.6 eV is DD-RSH-CAM's by our DFT code. DD-RSH-CAM's share of exact exchange falls from 100% at short range to 7% at long range, which is the inverse of the crystal's electronic permittivity, and is half way between at 0.4 Å.", "At each structure's end our DFT code searched for a lower electronic state, with the net spin free. The atoms were held in that search, so it can miss a state that is lower only once they have moved. For the states that count it found none more than 0.03 eV lower.", "With r²SCAN+rVV10, VASP also relaxed the states that are stable or nearly so in a larger supercell, of 128 atoms whose images lie 16.8 Å apart, and corrected them likewise. That changed their energies by −0.04 eV at +1. In that cell they and the perfect crystal were last relaxed with four k-points in place of one, which by itself changed their energies by up to 0.01 eV. DD-RSH-CAM wasn't run in that cell, and its energies at those charges are given the same changes. Any other charge takes the change of the nearest one that was repeated.", "As the Fermi level rises through the gap, the defect's charge goes from +1 to 0. (+1/0) is shallow: no deeper state of its electron was found, and a hydrogen-like model with a calculated band mass of 0.19 free-electron masses binds it by under 0.01 eV. No negative state was found to be stable in the gap.", "Counting from the valence-band top, the study from r²SCAN+rVV10's energies, in HSE06's gap of 0.8 eV, has (+1/0) shallow, under 0.01 eV from the conduction-band bottom by a hydrogen-like model.", "At a charge of +1, it has 3 Pb at 2.54 to 2.61 Å, where S had 6 Pb at 2.97 Å (of which 3 Pb are now 3.55 to 3.59 Å away), and lies 0.8 Å off the site.", "In DD-RSH-CAM some of the charge is in a band at a charge of 0, so that state is left out.", "The defect's own relaxation in DD-RSH-CAM gained 0.02 eV at +1.", "These further numbers aren't settled. A state at a charge of 0 isn't counted, since some of the charge is in a band. If it is counted, then by DD-RSH-CAM's own states, at +1 and 0, (+1/0) lies 0.05 eV inside the conduction band. The energy of so spread an electron depends on the cell. At its one k-point, the perfect crystal's lowest empty level lies 0.37 eV above the conduction-band bottom, and the electron gains up to 0.12 eV by exchange with itself.", "A shallow level's depth isn't the hybrid's own, since the model takes the mass and permittivity that the study in r²SCAN used."]}, "run_times": ["HSE06 single point, with a search for lower states, in our DFT code (54 atoms): 1,338 s on 8 vCPUs (Intel Xeon).", "HSE06 relaxation, with a search for lower states, in our DFT code, 3 runs (54 atoms): 324 to 2,504 s each on 8 vCPUs (Intel Xeon).", "HSE06 band edges of the host in our DFT code (2 atoms): 18 s on 16 vCPUs (Intel Xeon).", "DD-RSH-CAM single point, with a search for lower states, in our DFT code (54 atoms): 487 s on 8 vCPUs (AMD EPYC).", "DD-RSH-CAM relaxation, with a search for lower states, in our DFT code, 3 runs (54 atoms): 248 to 3,075 s each on 8 vCPUs (AMD EPYC, Intel Xeon).", "DD-RSH-CAM band edges of the host in our DFT code (2 atoms): 14 s on 16 vCPUs (AMD EPYC).", "HSE06 single point of a reference in our DFT code, 2 runs (2 to 32 atoms): 5 to 114 s each on 8 vCPUs (AMD EPYC).", "r²SCAN+rVV10 single point, with a search for lower states, in our DFT code, 2 runs (54 atoms): 112 to 134 s each on 8 vCPUs (Intel Xeon).", "r²SCAN+rVV10 single point of a reference in our DFT code, 2 runs (2 to 32 atoms): 4 to 9 s each on 8 vCPUs (AMD EPYC)."]}